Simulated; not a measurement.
{"formula": "Zn3InGaO6", "space_group": "R3m", "property": "point defect", "of": {"defect": "Sn on In's site"}, "method": {"name": "DD-RSH-CAM supercell at one k-point, with the atoms held where r²SCAN left them after a search in PBEsol, and corrected for its size", "program": "VASP 6.6.1, with our DFT code for the band gap and the permittivities, and pydefect 0.10.1 for the correction", "known_error": "Seventeen donors' levels were 0.19 eV from measured ones on average, but the six deeper than 0.1 eV were 0.4 off and the worst 1.7."}, "notes": ["Charges from +1 to −1 were calculated, in a supercell of 99 atoms whose images lie 9.9 Å apart. There, at one mean-value k-point, away from Γ, VASP relaxed ten defect structures with PBEsol, and then, with r²SCAN, the best at each charge that the defect held. A relaxation stops, often at its first step in the second functional, once it is predicted to gain under 4 meV more in the first or 8 meV in the second, and that gain is counted. One that runs out of steps may have up to 50 meV left. The size correction (after Kumagai and Oba) uses a static permittivity of 9.6 to 11.5 by axis.", "Only the nearest neighbours are listed, so longer bonds may be left out.", "The remaining notes are on the crystal's structure and ground state.", "The gap of an oxide of Zn, Cd, In or tetravalent Sn in r²SCAN is often half the real one."], "caution": "Some of these results are doubtful; see the notes after them.", "structure": {"cell": {"a": 3.288, "c": 41.393}, "sites": [["Zn", "3a", 0, 0, 0], ["Zn", "3a", 0, 0, 0.1243], ["Zn", "3a", 0, 0, 0.5197], ["In", "3a", 0, 0, 0.2599], ["Ga", "3a", 0, 0, 0.3955], ["O", "3a", 0, 0, 0.0624], ["O", "3a", 0, 0, 0.1719], ["O", "3a", 0, 0, 0.3481], ["O", "3a", 0, 0, 0.4431], ["O", "3a", 0, 0, 0.5671], ["O", "3a", 0, 0, 0.9528]], "relaxed_in": "r²SCAN", "starting_structure": "a calculated one from the Materials Project"}, "values": {"host_band_gap_eV": 4.21, "stable_charges": [1, 0], "transition_levels": [{"charges": "+1/0", "above_valence_band_eV": 4.18, "below_conduction_band_eV": 0.03, "kind": "shallow donor"}]}, "ground_state": {"method": "r²SCAN", "program": "our DFT code", "energy_above_hull_meV_per_atom": 14, "magnetic_order": "none"}, "notes_on_the_results": {"notes": ["VASP then ran DD-RSH-CAM on three of the defect's structures and on the perfect cell, with the atoms held. Those are the states that were stable in r²SCAN or might become so, and the hybrid hasn't tested any other charge. The valence-band top is the perfect cell's highest level, moved by r²SCAN's step from its k-point to the true top, and the gap of 4.2 eV is DD-RSH-CAM's by our DFT code. DD-RSH-CAM's share of exact exchange falls from 100% at short range to 24% at long range, which is the inverse of the crystal's electronic permittivity, and is half way between at 0.3 Å.", "As the Fermi level rises through the gap, the defect's charge goes from +1 to 0. (+1/0) is shallow: no deeper state of its electron was found, and a hydrogen-like model with a calculated band mass of 0.23 free-electron masses binds it by roughly 0.03 eV. No negative state was found to be stable in the gap.", "Counting from the valence-band top, the study from r²SCAN's energies, in HSE06's gap of 2.8 eV, has (+1/0) shallow, about 0.03 eV from the conduction-band bottom by a hydrogen-like model.", "At a charge of +1, it has 6 O at 2.10 Å, where In had 6 O at 2.19 Å.", "At a charge of −1 the extra electrons spread widely from each of the search's usual starting structures that settled in PBEsol, whose conduction band lies too low. So four distorted starting structures were relaxed again at a k-point where that band lies 0.60 eV higher. None gave a settled structure with those electrons localised in the gap. A DX centre isn't ruled out.", "A shallow level's depth isn't the hybrid's own, since the model takes its mass and permittivity from the study in r²SCAN. In our tests on nine oxides of Zn, Cd or main-group metals, DD-RSH-CAM's gap was always wider than the measured one, by 0.7 eV on average. So this gap may be too wide, and levels may lie nearer one edge or both than is given."]}, "run_times": {"this_property": ["Our DFT code, r²SCAN DFPT permittivity and Born charges with their ground state (11 atoms, 128 k-points, further k-points of its own for the field's response): 85 s on 4 vCPUs (AMD EPYC 9R45).", "Our DFT code, RPA@r²SCAN dielectric matrix at one q-point with its ground state (11 atoms, 16 k-points, 1,160 empty bands, 150 eV screening cutoff): 30 s on 16 vCPUs (AMD EPYC).", "Our DFT code, DD-RSH-CAM single point (11 atoms, 100 k-points): 48 s on 16 vCPUs (AMD EPYC).", "Our DFT code, DD-RSH-CAM's screened stand-in single point with band energies (11 atoms, 100 k-points, bands at 1 k-point): 71 s on 16 vCPUs (AMD EPYC).", "Our DFT code, r²SCAN single point (11 atoms, 100 k-points): 7 s on 4 vCPUs (Intel Xeon Platinum 8488C).", "Our DFT code, HSE06 single point with band energies (11 atoms, 100 k-points, bands at 1 k-point): 48 s on 16 vCPUs (AMD EPYC).", "Our DFT code, r²SCAN single point with band energies (11 atoms, 169 k-points, bands at 4 k-points): 10 s on 4 vCPUs (AMD EPYC).", "Our DFT code, r²SCAN DFPT Γ-point phonons, permittivity and Born charges with their ground state (11 atoms, 128 k-points, further k-points of its own for the field's response): 62 s on 16 vCPUs (AMD EPYC).", "pydefect, finite-size charge corrections, 11 runs: 2 s each on 4 vCPUs, summing to 22 s.", "Its runs, timed or not, include those on the perfect crystal, and the semilocal search for the defect's structures."]}}